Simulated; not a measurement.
{"material": "AlN with Li on 8.33% of the cation sites and V on 8.33% of the cation sites, stress-free", "series": ["AlN with 4 Li on cation sites and 4 X on cation sites, in a cell of 48 formula units, stress-free: the element X changes", "AlN with n Li on cation sites and n V on cation sites, in a cell of 48 formula units, stress-free: the number n changes"], "method": "Plane-wave PAW DFT in our DFT code, with static nuclei, in a neutral periodic cell of 48 formula units, Al40Li4V4N48. Structures were searched with the learned potential PET-MAD, which also proposed the steps, and relaxed on r²SCAN+rVV10's forces at the k-point (¼, ¼, ¼). Values in r²SCAN, PBEsol and LDA are each relaxed again in that functional, on its own lattice, and HSE06's are single points on the r²SCAN+rVV10 structures. Energies, gaps and charges are taken on four k-points that include Γ, after a search for lower electronic states, which also tries spin in the main method, and in the others if the gap is narrow. A gap is between the last filled and the first empty level there, a defect's included. The smooth cutoff is centred at 570 eV, or 510 eV in HSE06. The cell's size and c/a are free, and it keeps its hexagonal or cubic shape. The cations are in one fixed quasi-random arrangement. Coordinations are Hoppe's effective ones, with their weighted bond lengths. The layered structure is the wurtzite's own cell, relaxed with each column's mean buckling held at zero, so it needn't be a minimum. Rock salt and zinc blende have a quasi-random arrangement of their own. Two cells' levels are lined up by the mean electrostatic potential at their N atoms. There is no vibrational, surface or interface energy.", "known_errors": ["The checks against measurements give mean differences, for r²SCAN+rVV10 unless another method is named. Our marks were set beforehand. A value's is in brackets, and changes between compositions or stresses have to be within 50% of their size, with 80% going the right way.", "The lattice constant a, against AlScN and GaScN films: 0.8% off on 13 values (mark 1%); the changes are 31% off; 9 of 9 go the right way. This met our marks.", "The ratio c/a, against AlScN, AlBN, GaScN and ZnMgO films: 0.9% off on 20 values (mark 1.5%); the changes are 33% off; 12 of 12 go the right way. This met our marks.", "The HSE06 gap, against AlScN, AlBN, AlYN and ZnMgO films: 12% off on 13 values (mark 10%); the changes are 39% off; 7 of 8 go the right way. This missed our marks.", "The dopant's share past which rock salt is lower than wurtzite, against where it first appears in films: 33% off on 4 values (mark 25%). This missed our marks. It's 49% against 35 to 40% in AlScN, 37% against 58% in ZnMgO, and 19% against 30% in AlCrN.", "Other dopants weren't checked, nor the effects of vacancies or strain.", "VASP's r²SCAN+rVV10 differs by 1% on 7 energies (of 339 meV per formula unit on average).", "In undoped crystals, on 33 energies (of 350 meV per formula unit on average), the differences from the RPA are 3% for r²SCAN+rVV10, 5% for r²SCAN, 9% for PBEsol, 6% for LDA and 4% for HSE06.", "A doped cell's stress-free phases are searched twice, the second time harder. So a lower form may remain.", "Another quasi-random arrangement of the dopants changed 36 energies between phases by 5% on average, and 27 meV per formula unit at most."], "doubts": ["Some of these results are doubtful; see the notes after them."], "energy_over_the_wurtzite_phase_meV_per_formula_unit": {"layered hexagonal (held flat)": {"r²SCAN+rVV10": 71.1, "r²SCAN": 81.6, "PBEsol": 42.9, "LDA": 33.3, "HSE06": 76.6, "methods_agree_on_the_sign": "yes"}, "rock salt": {"r²SCAN+rVV10": 103.9, "r²SCAN": 145.7, "PBEsol": 25.2, "LDA": 2.3, "HSE06": 108.1, "methods_agree_on_the_sign": "yes"}, "zinc blende": {"r²SCAN+rVV10": -7.6, "r²SCAN": -7.5, "PBEsol": -7.6, "LDA": -7.7, "HSE06": -6.7, "methods_agree_on_the_sign": "yes"}}, "lowest_of_these": {"r²SCAN+rVV10": "zinc blende", "r²SCAN": "zinc blende", "PBEsol": "zinc blende", "LDA": "zinc blende", "HSE06": "zinc blende"}, "changes": {"from": "AlN, stress-free", "the layered hexagonal (held flat) phase's energy over the wurtzite phase's, in meV per formula unit": {"r²SCAN+rVV10": -146.3, "r²SCAN": -145.8, "PBEsol": -141.8, "LDA": -147.9, "HSE06": -139.3, "methods_agree_on_the_sign": "yes"}, "the rock salt phase's energy over the wurtzite phase's, in meV per formula unit": {"r²SCAN+rVV10": -197.0, "r²SCAN": -196.5, "PBEsol": -183.5, "LDA": -191.7, "HSE06": -182.3, "methods_agree_on_the_sign": "yes"}, "the zinc blende phase's energy over the wurtzite phase's, in meV per formula unit": {"r²SCAN+rVV10": -55.5, "r²SCAN": -55.8, "PBEsol": -52.1, "LDA": -52.8, "HSE06": -59.0, "methods_agree_on_the_sign": "yes"}, "the wurtzite phase's gap, in eV": {"r²SCAN+rVV10": -4.88, "r²SCAN": -4.89, "PBEsol": -4.1, "LDA": -4.41, "HSE06": -4.99, "methods_agree_on_the_sign": "yes"}, "the wurtzite phase's last filled and first empty levels, in eV": {"HSE06": [0.97, -4.01]}}, "phases": {"wurtzite": {"search": "PET-MAD relaxed 51 starts, of which 51 kept this phase, and r²SCAN+rVV10 refined 2.", "r²SCAN+rVV10": {"a_A": 3.135, "c_A": 4.938, "c_over_a": 1.575, "mean_u": 0.3882, "least_and_most_buckling_of_a_column_A": [0.25, 0.63], "volume_per_cation_site_A3": 21.02, "by_element": {"Al": {"coordination": 3.9, "bond_A": 1.88, "bader_charge_e": 2.5}, "Li": {"coordination": 3.8, "bond_A": 2.027, "bader_charge_e": 0.87}, "V": {"coordination": 3.8, "bond_A": 1.832, "bader_charge_e": 1.99}, "N": {"coordination": 3.8, "bond_A": 1.884, "bader_charge_e": -2.32}}}, "r²SCAN": {"a_A": 3.139, "c_A": 4.95}, "PBEsol": {"a_A": 3.144, "c_A": 4.939}, "LDA": {"a_A": 3.119, "c_A": 4.894}, "gap_eV": {"r²SCAN+rVV10": 0.01, "r²SCAN": 0.01, "PBEsol": 0.01, "LDA": 0.01, "HSE06": 0.64}}, "layered hexagonal (held flat)": {"r²SCAN+rVV10": {"a_A": 3.297, "c_A": 4.164, "c_over_a": 1.263, "mean_u": 0.5, "least_and_most_buckling_of_a_column_A": [0.0, 0.0], "volume_per_cation_site_A3": 19.6, "by_element": {"Al": {"coordination": 4.5, "bond_A": 1.934, "bader_charge_e": 2.52}, "Li": {"coordination": 4.7, "bond_A": 2.055, "bader_charge_e": 0.87}, "V": {"coordination": 4.4, "bond_A": 1.875, "bader_charge_e": 2.02}, "N": {"coordination": 4.5, "bond_A": 1.937, "bader_charge_e": -2.34}}}, "r²SCAN": {"a_A": 3.301, "c_A": 4.172}, "PBEsol": {"a_A": 3.307, "c_A": 4.167}, "LDA": {"a_A": 3.281, "c_A": 4.126}, "gap_eV": {"r²SCAN+rVV10": 0.16, "r²SCAN": 0.16, "PBEsol": 0.13, "LDA": 0.13, "HSE06": 0.78}, "last_filled_and_first_empty_levels'_shifts_from_the_wurtzite_phase_eV": {"HSE06": [0.66, 0.8]}}, "rock salt": {"search": "PET-MAD relaxed 51 starts, of which 51 kept this phase, and r²SCAN+rVV10 refined 2.", "r²SCAN+rVV10": {"a_A": 4.051, "volume_per_cation_site_A3": 16.63, "by_element": {"Al": {"coordination": 5.9, "bond_A": 2.015, "bader_charge_e": 2.54}, "V": {"coordination": 4.8, "bond_A": 1.919, "bader_charge_e": 2.04}, "Li": {"coordination": 5.9, "bond_A": 2.109, "bader_charge_e": 0.88}, "N": {"coordination": 5.8, "bond_A": 2.015, "bader_charge_e": -2.36}}}, "r²SCAN": {"a_A": 4.057}, "PBEsol": {"a_A": 4.059}, "LDA": {"a_A": 4.024}, "gap_eV": {"r²SCAN+rVV10": 0.83, "r²SCAN": 0.86, "PBEsol": 0.63, "LDA": 0.56, "HSE06": 1.57}, "last_filled_and_first_empty_levels'_shifts_from_the_wurtzite_phase_eV": {"HSE06": [0.2, 1.12]}}, "zinc blende": {"search": "PET-MAD relaxed 51 starts, of which 51 kept this phase, and r²SCAN+rVV10 refined 2.", "r²SCAN+rVV10": {"a_A": 4.384, "volume_per_cation_site_A3": 21.07, "by_element": {"Al": {"coordination": 3.9, "bond_A": 1.885, "bader_charge_e": 2.49}, "V": {"coordination": 3.8, "bond_A": 1.81, "bader_charge_e": 1.98}, "Li": {"coordination": 3.7, "bond_A": 2.012, "bader_charge_e": 0.87}, "N": {"coordination": 3.8, "bond_A": 1.885, "bader_charge_e": -2.31}}}, "r²SCAN": {"a_A": 4.39}, "PBEsol": {"a_A": 4.393}, "LDA": {"a_A": 4.357}, "gap_eV": {"r²SCAN+rVV10": 0.06, "r²SCAN": 0.07, "PBEsol": 0.02, "LDA": 0.01, "HSE06": 0.85}, "last_filled_and_first_empty_levels'_shifts_from_the_wurtzite_phase_eV": {"HSE06": [0.97, 1.17]}}}, "r²SCAN+rVV10_structure_of_the_wurtzite_phase": {"cell_A": [[9.405, 0.0, 0.0], [0.0, 10.86, 0.0], [0.0, 0.0, 9.877]], "fractional_positions": {"Al": "0.9978 0.9989 0.9996; 0.1687 0.2473 0.9974; 0.0056 0.1632 0.2527; 0.1629 0.4079 0.2532; 0.0026 0.9973 0.5041; 0.1695 0.2427 0.5054; 0.0002 0.1656 0.7518; 0.1659 0.4130 0.7484; 0.0015 0.4995 0.9935; 0.1656 0.7540 0.9904; 0.9984 0.6668 0.2583; 0.1687 0.9244 0.2570; 0.0001 0.5027 0.5084; 0.1638 0.7551 0.5095; 0.0012 0.6689 0.7517; 0.1688 0.9175 0.7508; 0.3368 0.9991 0.9944; 0.5018 0.2492 0.9966; 0.3340 0.1650 0.2530; 0.4976 0.4091 0.2446; 0.4965 0.2437 0.5081; 0.3378 0.1629 0.7501; 0.3332 0.4977 0.9981; 0.5028 0.7530 0.9882; 0.5026 0.9290 0.2546; 0.4941 0.7595 0.5064; 0.5001 0.9177 0.7522; 0.8315 0.2491 0.9916; 0.6601 0.1625 0.2515; 0.6639 0.9988 0.5022; 0.8327 0.2413 0.5047; 0.6628 0.1664 0.7546; 0.8324 0.4159 0.7508; 0.6650 0.4987 0.9865; 0.8334 0.7533 0.9933; 0.8308 0.9260 0.2537; 0.6630 0.4980 0.5080; 0.8383 0.7563 0.5069; 0.6676 0.6678 0.7479; 0.8329 0.9195 0.7559", "Li": "0.3335 0.0011 0.5035; 0.5052 0.4133 0.7498; 0.3366 0.6718 0.7462; 0.6675 0.0012 0.9984", "V": "0.3289 0.6658 0.2228; 0.3307 0.4995 0.4934; 0.8350 0.4151 0.2491; 0.6695 0.6678 0.2506", "N": "0.9999 0.0010 0.1930; 0.1649 0.2496 0.1899; 0.9999 0.1668 0.4421; 0.1615 0.4175 0.4423; 0.9999 0.0024 0.6943; 0.1659 0.2494 0.6951; 0.9999 0.1683 0.9449; 0.1682 0.4175 0.9419; 0.9969 0.4974 0.1951; 0.1646 0.7476 0.1975; 0.9976 0.6635 0.4449; 0.1547 0.9092 0.4392; 0.0009 0.4989 0.6961; 0.1581 0.7531 0.6959; 0.0005 0.6644 0.9485; 0.1651 0.9179 0.9474; 0.3331 0.9998 0.1910; 0.5000 0.2481 0.1922; 0.3322 0.1813 0.4365; 0.5002 0.4201 0.4384; 0.3326 0.9986 0.7082; 0.4997 0.2415 0.6919; 0.3333 0.1685 0.9450; 0.4977 0.4194 0.9657; 0.3264 0.4983 0.2026; 0.5062 0.7467 0.1992; 0.3323 0.6655 0.4290; 0.5096 0.9115 0.4380; 0.3204 0.4964 0.6618; 0.5122 0.7526 0.6891; 0.3335 0.6657 0.9892; 0.4926 0.9105 0.9421; 0.6688 0.0024 0.2027; 0.8350 0.2584 0.1965; 0.6671 0.1696 0.4420; 0.8343 0.4153 0.4325; 0.6698 0.0013 0.6933; 0.8356 0.2517 0.6926; 0.6679 0.1798 0.9415; 0.8357 0.4186 0.9457; 0.6706 0.5005 0.1969; 0.8299 0.7477 0.1969; 0.6698 0.6644 0.4310; 0.8348 0.9170 0.4444; 0.6811 0.5061 0.6891; 0.8349 0.7504 0.6947; 0.6687 0.6651 0.9458; 0.8451 0.9108 0.9422"}}, "notes_on_the_results": {"doubts": ["The search for electronic states lowered the wurtzite phase by 0.15 eV a cell in HSE06. The lower energy is used, but the atoms weren't relaxed again in that state.", "In r²SCAN+rVV10 the wurtzite phase has almost no gap, for which these k-points are few.", "In the zinc blende phase our DFT code warned of no_initial_moments.", "In r²SCAN+rVV10 the zinc blende phase has almost no gap, for which these k-points are few."]}, "run_times": ["one phase's search with PET-MAD, and its r²SCAN+rVV10 relaxations in our DFT code, 6 runs (96 atoms): 112 to 227 s each on 8 vCPUs (AMD EPYC 9755, Intel Xeon).", "one route's r²SCAN+rVV10 relaxations and elastic bands in our DFT code, with starts and steps from PET-MAD (96 atoms): 840 s on 8 vCPUs (AMD EPYC 9755).", "r²SCAN+rVV10 single points in our DFT code, with a search for lower electronic states and Bader charges (96 atoms): 1,970 s on 8 vCPUs (AMD EPYC 9755).", "the phases, bands and saddle relaxed again in r²SCAN, in our DFT code, with steps from PET-MAD (96 atoms): 458 s on 8 vCPUs (AMD EPYC 9755).", "r²SCAN single points in our DFT code, with a search for lower electronic states (96 atoms): 2,944 s on 8 vCPUs (AMD EPYC 9845).", "the phases, bands and saddle relaxed again in PBEsol, in our DFT code, with steps from PET-MAD (96 atoms): 497 s on 8 vCPUs (AMD EPYC 9755).", "PBEsol single points in our DFT code, with a search for lower electronic states (96 atoms): 1,112 s on 8 vCPUs (AMD EPYC 9755).", "the phases, bands and saddle relaxed again in LDA, in our DFT code, with steps from PET-MAD (96 atoms): 324 s on 8 vCPUs (AMD EPYC 9755).", "LDA single points in our DFT code, with a search for lower electronic states (96 atoms): 726 s on 8 vCPUs (AMD EPYC 9755).", "HSE06 single points in our DFT code, with a search for lower electronic states (96 atoms): 193 s on one H100."]}